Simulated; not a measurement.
{"material": "amorphous Ta₆₉Te₃₁ oxide", "family": "optical oxide films and glasses", "design": {"base": "Ta", "second": "Te", "second_percent": 31, "third": null, "third_percent": 0, "fourth": null, "fourth_percent": 0}, "nominal_atomic_percent": {"O": 70.1, "Ta": 20.63, "Te": 9.27}, "method": "The learned potential PET-MAD-S 1.6 cooled 6 melts of about 97 atoms (starting temperature 4000 to 4500 K) at 89 to 98 K/ps, with its pressure corrected to DFT's, to 45% of their starting temperature, and then to 300 K in a few ps. r²SCAN+rVV10 then relaxed each glass's atoms and volume at 0 K. Springs kept the hot anions from pairing. So fast a quench leaves more disorder than a real glass has, and the composition may really crystallise or unmix. VASP then calculated the cells in r²SCAN+rVV10 at one k-point, without spin. A cell counts as relaxed if no force is over 0.15 eV/Å. A learned potential proposes how the ions follow a strain or a field, and directions in which it slides are pinned. That can leave one cell's modulus a fifth too high. The moduli are Voigt's averages, an upper bound. Neighbours are counted within 1.32 times the cation's usual distance to its three nearest anions, and their means are over the cations. The mean bond length averages each kind of bond's median. The formation energy is from the elements' crystals and molecules, whose runs had their own cutoff and k-meshes, with no correction. The electrons' responses are plain r²SCAN's. The spectrum is of independent electrons on a finer mesh, with the empty bands raised by HSE06's shift. Tauc's line is fitted where α is 30,000 to 200,000 per cm, and no gap is given where it ends well below the cells' lowest transitions. The index is at 633 nm, from ε∞ in a finite field, with that spectrum's dispersion.", "check_against_measurements": {"summary": "Against measurements on dense films and bulk glasses of oxides and oxynitrides, this method's mean error, and its root-mean-square error in a change, were: density 1% low and 5% (45 cases); Young's modulus 18% low and 21% (29 cases); index 1% high and 3% (34 cases); dielectric constant κ 3% low and 37% (76 cases); Tauc gap 13% low and 23% (31 cases, and 1 with no value). Over amorphous materials of all sorts, they were 1% high and 2% for 50 bond lengths, and 1% high and 13% for 53 coordination numbers. No formation energy or thermal conductivity was compared.", "properties": {"density": {"bar": "met", "least_change_taken_as_resolved": "12%"}, "Young's modulus": {"bar": "missed, with an error in a change of 21% (23% among films), against a bar of 11% and 64% for predicting no change", "least_change_taken_as_resolved": "26%"}, "refractive index": {"bar": "missed, with an error in a change of 4.1% among films, against a bar of 3.5% and 19% for predicting no change", "least_change_taken_as_resolved": "7%"}, "dielectric constant κ": {"bar": "missed, with an error in a change of 37% (45% among films), against a bar of 15% and 90% for predicting no change", "least_change_taken_as_resolved": "57%"}, "Tauc gap": {"bar": "missed, with an error in a change of 23%, against a bar of 9% and 39% for predicting no change", "least_change_taken_as_resolved": "26%"}, "mean bond length": {"bar": "missed, with an error in a change of 2.7% among films, against a bar of 2% and 22% for predicting no change", "least_change_taken_as_resolved": "4%"}, "mean coordination number": {"bar": "missed, with an error in a change of 13% (15% among films), against a bar of 10% and 69% for predicting no change", "least_change_taken_as_resolved": "17%"}}}, "density_g_per_cm3": {"mean": 6.794, "standard_error": 0.078, "cells": 6}, "youngs_modulus_gpa": {"mean": 72.13, "standard_error": 3.064, "cells": 6}, "refractive_index": {"mean": 2.105, "standard_error": 0.019, "cells": 4}, "static_dielectric_constant": {"mean": 19.864, "standard_error": 0.882, "cells": 4}, "tauc_gap_ev": {"mean": 4.326, "standard_error": 0.072, "cells": 4}, "mean_coordination": {"mean": 5.149, "standard_error": 0.056, "cells": 6}, "mean_bond_length_angstrom": {"mean": 1.954, "standard_error": 0.006, "cells": 6}, "formation_energy_ev_per_atom": {"mean": -2.49, "standard_error": 0.003, "cells": 6}, "reuss_lower_bound_on_youngs_modulus_gpa": 63.841, "neighbours": {"O": {"Ta": {"number": 1.691, "median_distance_angstrom": 1.963}, "Te": {"number": 0.505, "median_distance_angstrom": 1.922}}, "Ta": {"O": {"number": 5.75, "median_distance_angstrom": 1.963}}, "Te": {"O": {"number": 3.815, "median_distance_angstrom": 1.922}}}, "spectrum": {"note": "Near and below the gap it includes the defect states that so fast a quench leaves.", "photon_energy_ev": [3.3, 3.8, 4.3, 4.8, 5.3, 5.8, 6.3, 6.8, 7.3], "epsilon_2": [0.0, 0.0, 0.031, 0.556, 2.227, 4.303, 5.643, 5.935, 5.445]}, "notes_on_the_results": {"remarks": ["HSE06's highest filled and lowest empty levels at Γ, which may be a defect's, lie 4.09, 4.68, 4.43, 4.20 eV apart in the cells. It puts the six levels on each side of the gap 0.98 eV further apart, on average, than r²SCAN does.", "Tauc's line is fitted to the cells' mean r²SCAN spectrum of independent electrons, raised by that much, where α is 30,000 to 200,000 cm⁻¹. α first reaches 10,000 cm⁻¹ at 4.50 eV and 100,000 cm⁻¹ at 5.05 eV.", "The cells' own indices are 2.107, 2.069, 2.087, 2.156, and those cells' mean density is 6.804 g/cm³."]}, "run_times": ["melt and quench on the learned potential PET-MAD-S 1.6 (with VASP's single points, to correct its pressure), 6 runs (97 atoms): 7,000 to 22,588 s each on 4 vCPUs (AMD EPYC).", "r²SCAN+rVV10 relaxation in VASP, 6 runs (97 atoms): 528 to 1,998 s each on 16 vCPUs (AMD EPYC).", "r²SCAN response to a field in VASP, 4 runs (97 atoms): 1,382 to 2,610 s each on 16 vCPUs (AMD EPYC, Intel Xeon).", "r²SCAN response to a field in VASP (again, by damped steps, as the Born charges had missed their sum rule), 2 runs (97 atoms): 1,806 to 1,958 s each on 16 vCPUs (Intel Xeon).", "r²SCAN+rVV10 force constants in VASP, 4 runs (97 atoms): 518 to 1,129 s each on 16 vCPUs (AMD EPYC, Intel Xeon).", "r²SCAN+rVV10 elastic constants in VASP, 6 runs (97 atoms): 889 to 2,196 s each on 16 vCPUs (AMD EPYC, Intel Xeon).", "HSE06 levels in VASP, 4 runs (97 atoms): 217 to 368 s each on 16 vCPUs (AMD EPYC).", "r²SCAN optical spectrum in VASP, 4 runs (97 atoms): 460 to 951 s each on 16 vCPUs (AMD EPYC, Intel Xeon)."]}